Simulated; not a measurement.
{"material": "amorphous Sm₀.₉Al₀.₁O₁.₅ on GaN", "family": "amorphous insulators on GaN and silicon carbide", "design": {"channel": "GaN", "host": "Sm", "guest": "Al", "share": 0.1, "nitrogen": 0}, "what": "one periodic stack of amorphous Sm₀.₉Al₀.₁O₁.₅ and GaN(0001), with two interfaces", "formula": "Al4Ga120Sm36H18N120O69", "method": "Quenched from the melt with the learned potential PET-MAD, and partly relaxed in r²SCAN (our DFT code) with the channel's inner planes held. The barriers use this stack's line-up, HSE06 edges for the channel, and dielectric-dependent PBE0 edges for the vibrating glass. The channel is two mirrored halves, whose backs are capped with hydrogen and face each other across a gap.", "check_against_measurements": {"summary": "Barriers for holes were compared with 18 photoemission values from three groups, mostly of simple oxides on GaN. A change of insulator within one group's values was 0.63 eV off, against 1.03 eV for predicting no change, but among the metal oxides alone it was hardly better than predicting no change. Barriers for electrons failed the same check (1.6 eV off, no better than no change), and oxynitrides, the interface's own dipole and the other properties are unchecked.", "properties": {"barrier for holes": {"bar": "missed, with an error in a change of 0.63 eV, where 0.5 was allowed and predicting no change gives 1.03", "least_change_taken_as_resolved": "0.65 eV"}}, "failed": {"barrier for electrons": "an error in a change of 1.63 eV, against a bar of 0.50 and 1.60 for predicting no change"}}, "known_limit": "Against 12 measured cases on GaN and SiC, ten of this method's conduction edges were within about 0.8 eV, as often high as low. MgO's was about 3 eV too low, and that of an oxide of Al and Ti 1.5 eV too high. So a change in the barrier for electrons between insulators was no better than predicting none. Where our DFT code holds a lanthanide's 4f shell in the core, it uses pslibrary's PAW files with an added f projector. That projector was set by agreement with VASP, so a repeat in VASP isn't wholly independent.", "caveats": ["The learned potential treated Sm as Y. DFT has Sm with its 4f shell in the core, so the edges leave out any 4f levels.", "By our own rule, a cell is partly crystallised if its cations' strongest Bragg peak is over half a perfect crystal's. Glassy ones have 0.15 to 0.4 of it, and some lie between.", "The hybrid's gaps of these glasses can miss those of real films by about 2 eV either way. Silica's is 9.9 eV against a measured 8.9 (Afanas'ev and Stesmans, 2000), and MgO's barriers on GaN are 2.3 eV for holes and 0.1 for electrons, against a measured 1.2 and 2.8 (Supardan and colleagues, 2019)."], "quench_ps": 13.8, "partly_crystallised": false, "strongest_bragg_peak_of_the_cations": 0.487, "barriers_ev": {"electrons": 0.829, "holes": 1.351}, "r2scan_gap_at_one_k_point_ev": 2.355, "largest_force_left_ev_angstrom": 0.543, "structure_from_learned_potential": {"lattice_angstrom": [[9.567, 5.524, 0.0], [-9.567, 5.524, 0.0], [0.0, 0.0, 45.728]], "sites_fractional": [["Ga", 0.0087, 0.5004, 0.6167], ["Ga", 0.1689, 0.8304, 0.6142], ["Ga", 0.0062, 0.9991, 0.6139], ["Ga", 0.1694, 0.3292, 0.6138], ["Ga", 0.3389, 0.6698, 0.6124], ["Ga", 0.3379, 0.1643, 0.6155], ["Ga", 0.4934, 0.4951, 0.6153], ["Ga", 0.6685, 0.8281, 0.6156], ["Ga", 0.507, 0.0003, 0.6152], ["Ga", 0.672, 0.3364, 0.6132], ["Ga", 0.8332, 0.6591, 0.6152], ["Ga", 0.838, 0.1687, 0.6037], ["N", 0.1689, 0.6653, 0.5995], ["N", 0.3387, 0.9979, 0.6006], ["N", 0.1718, 0.1641, 0.5994], ["N", 0.3318, 0.4986, 0.599], ["N", 0.5087, 0.8367, 0.5996], ["N", 0.5022, 0.333, 0.6003], ["N", 0.6669, 0.6617, 0.6009], ["N", 0.8364, 0.9983, 0.6002], ["N", 0.6686, 0.1665, 0.5988], ["N", 0.8416, 0.4996, 0.6], ["N", 0.9995, 0.8285, 0.6003], ["N", 0.0055, 0.3349, 0.5989], ["Ga", 0.1666, 0.6665, 0.5572], ["Ga", 0.3337, 0.9998, 0.5576], ["Ga", 0.1679, 0.1665, 0.5571], ["Ga", 0.3337, 0.5, 0.5569], ["Ga", 0.5014, 0.8342, 0.5571], ["Ga", 0.4995, 0.3335, 0.5575], ["Ga", 0.6665, 0.6653, 0.5578], ["Ga", 0.8334, 0.9968, 0.5561], ["Ga", 0.6641, 0.1664, 0.5557], ["Ga", 0.8351, 0.5006, 0.5575], ["Ga", 0.9998, 0.8318, 0.5575], ["Ga", 0.0037, 0.3371, 0.5559], ["N", 0.0, 0.5, 0.5428], ["N", 0.1667, 0.8333, 0.5428], ["N", 0.0, 0.0, 0.5428], ["N", 0.1667, 0.3333, 0.5428], ["N", 0.3333, 0.6667, 0.5428], ["N", 0.3333, 0.1667, 0.5428], ["N", 0.5, 0.5, 0.5428], ["N", 0.6667, 0.8333, 0.5428], ["N", 0.5, 0.0, 0.5428], ["N", 0.6667, 0.3333, 0.5428], ["N", 0.8333, 0.6667, 0.5428], ["N", 0.8333, 0.1667, 0.5428], ["Ga", 0.0, 0.5, 0.5], ["Ga", 0.1667, 0.8333, 0.5], ["Ga", 0.0, 0.0, 0.5], ["Ga", 0.1667, 0.3333, 0.5], ["Ga", 0.3333, 0.6667, 0.5], ["Ga", 0.3333, 0.1667, 0.5], ["Ga", 0.5, 0.5, 0.5], ["Ga", 0.6667, 0.8333, 0.5], ["Ga", 0.5, 0.0, 0.5], ["Ga", 0.6667, 0.3333, 0.5], ["Ga", 0.8333, 0.6667, 0.5], ["Ga", 0.8333, 0.1667, 0.5], ["N", 0.1667, 0.6667, 0.486], ["N", 0.3333, 1.0, 0.486], ["N", 0.1667, 0.1667, 0.486], ["N", 0.3333, 0.5, 0.486], ["N", 0.5, 0.8333, 0.486], ["N", 0.5, 0.3333, 0.486], ["N", 0.6667, 0.6667, 0.486], ["N", 0.8333, 1.0, 0.486], ["N", 0.6667, 0.1667, 0.486], ["N", 0.8333, 0.5, 0.486], ["N", 0.0, 0.8333, 0.486], ["N", 1.0, 0.3333, 0.486], ["Ga", 0.1667, 0.6667, 0.4432], ["Ga", 0.3333, 1.0, 0.4432], ["Ga", 0.1667, 0.1667, 0.4432], ["Ga", 0.3333, 0.5, 0.4432], ["Ga", 0.5, 0.8333, 0.4432], ["Ga", 0.5, 0.3333, 0.4432], ["Ga", 0.6667, 0.6667, 0.4432], ["Ga", 0.8333, 1.0, 0.4432], ["Ga", 0.6667, 0.1667, 0.4432], ["Ga", 0.8333, 0.5, 0.4432], ["Ga", 0.0, 0.8333, 0.4432], ["Ga", 1.0, 0.3333, 0.4432], ["N", 0.0, 0.5, 0.4292], ["N", 0.1667, 0.8333, 0.4292], ["N", 0.0, 0.0, 0.4292], ["N", 0.1667, 0.3333, 0.4292], ["N", 0.3333, 0.6667, 0.4292], ["N", 0.3333, 0.1667, 0.4292], ["N", 0.5, 0.5, 0.4292], ["N", 0.6667, 0.8333, 0.4292], ["N", 0.5, 0.0, 0.4292], ["N", 0.6667, 0.3333, 0.4292], ["N", 0.8333, 0.6667, 0.4292], ["N", 0.8333, 0.1667, 0.4292], ["Ga", 0.0, 0.5, 0.3864], ["Ga", 0.1667, 0.8333, 0.3864], ["Ga", 0.0, 0.0, 0.3864], ["Ga", 0.1667, 0.3333, 0.3864], ["Ga", 0.3333, 0.6667, 0.3864], ["Ga", 0.3333, 0.1667, 0.3864], ["Ga", 0.5, 0.5, 0.3864], ["Ga", 0.6667, 0.8333, 0.3864], ["Ga", 0.5, 0.0, 0.3864], ["Ga", 0.6667, 0.3333, 0.3864], ["Ga", 0.8333, 0.6667, 0.3864], ["Ga", 0.8333, 0.1667, 0.3864], ["N", 0.1667, 0.6667, 0.3724], ["N", 0.3333, 1.0, 0.3724], ["N", 0.1667, 0.1667, 0.3724], ["N", 0.3333, 0.5, 0.3724], ["N", 0.5, 0.8333, 0.3724], ["N", 0.5, 0.3333, 0.3724], ["N", 0.6667, 0.6667, 0.3724], ["N", 0.8333, 1.0, 0.3724], ["N", 0.6667, 0.1667, 0.3724], ["N", 0.8333, 0.5, 0.3724], ["N", 0.0, 0.8333, 0.3724], ["N", 1.0, 0.3333, 0.3724], ["H", 0.3333, 1.0, 0.3501], ["H", 0.1667, 0.1667, 0.3501], ["H", 0.3333, 0.5, 0.3501], ["H", 0.5, 0.8333, 0.3501], ["H", 0.6667, 0.6667, 0.3501], ["H", 0.6667, 0.1667, 0.3501], ["H", 0.8333, 0.5, 0.3501], ["H", 0.0, 0.8333, 0.3501], ["H", 1.0, 0.3333, 0.3501], ["Ga", 0.0038, 0.5045, 0.0003], ["Ga", 0.1704, 0.8375, 0.9995], ["Ga", 0.0055, 0.0059, 0.9969], ["Ga", 0.1725, 0.3448, 0.9998], ["Ga", 0.3375, 0.6723, 0.0019], ["Ga", 0.3328, 0.1681, 0.9999], ["Ga", 0.5028, 0.5096, 0.0003], ["Ga", 0.6688, 0.842, 0.0019], ["Ga", 0.5016, 0.0039, 0.0022], ["Ga", 0.6696, 0.3354, 0.0005], ["Ga", 0.8416, 0.6714, 0.0001], ["Ga", 0.8399, 0.1729, 0.9989], ["N", 0.1694, 0.671, 0.0146], ["N", 0.335, 0.0042, 0.0147], ["N", 0.1685, 0.1738, 0.0132], ["N", 0.3379, 0.5058, 0.0152], ["N", 0.5018, 0.8381, 0.0158], ["N", 0.5033, 0.3395, 0.0125], ["N", 0.6725, 0.6729, 0.0135], ["N", 0.8403, 0.007, 0.0133], ["N", 0.6725, 0.1717, 0.0143], ["N", 0.8344, 0.5018, 0.0141], ["N", 0.0047, 0.8405, 0.0134], ["N", 0.003, 0.3377, 0.014], ["Ga", 0.1669, 0.6674, 0.0569], ["Ga", 0.333, 0.0002, 0.057], ["Ga", 0.1663, 0.1672, 0.056], ["Ga", 0.3336, 0.5003, 0.0573], ["Ga", 0.5001, 0.8337, 0.0577], ["Ga", 0.5003, 0.3339, 0.0563], ["Ga", 0.6676, 0.6672, 0.0566], ["Ga", 0.8355, 0.0017, 0.0562], ["Ga", 0.6682, 0.1675, 0.0569], ["Ga", 0.8336, 0.5002, 0.0568], ["Ga", 0.0011, 0.8351, 0.0562], ["Ga", 0.0003, 0.3337, 0.0565], ["N", 0.0, 0.5, 0.0708], ["N", 0.1667, 0.8333, 0.0708], ["N", 0.0, 0.0, 0.0708], ["N", 0.1667, 0.3333, 0.0708], ["N", 0.3333, 0.6667, 0.0708], ["N", 0.3333, 0.1667, 0.0708], ["N", 0.5, 0.5, 0.0708], ["N", 0.6667, 0.8333, 0.0708], ["N", 0.5, 0.0, 0.0708], ["N", 0.6667, 0.3333, 0.0708], ["N", 0.8333, 0.6667, 0.0708], ["N", 0.8333, 0.1667, 0.0708], ["Ga", 0.0, 0.5, 0.1136], ["Ga", 0.1667, 0.8333, 0.1136], ["Ga", 0.0, 0.0, 0.1136], ["Ga", 0.1667, 0.3333, 0.1136], ["Ga", 0.3333, 0.6667, 0.1136], ["Ga", 0.3333, 0.1667, 0.1136], ["Ga", 0.5, 0.5, 0.1136], ["Ga", 0.6667, 0.8333, 0.1136], ["Ga", 0.5, 0.0, 0.1136], ["Ga", 0.6667, 0.3333, 0.1136], ["Ga", 0.8333, 0.6667, 0.1136], ["Ga", 0.8333, 0.1667, 0.1136], ["N", 0.1667, 0.6667, 0.1276], ["N", 0.3333, 1.0, 0.1276], ["N", 0.1667, 0.1667, 0.1276], ["N", 0.3333, 0.5, 0.1276], ["N", 0.5, 0.8333, 0.1276], ["N", 0.5, 0.3333, 0.1276], ["N", 0.6667, 0.6667, 0.1276], ["N", 0.8333, 1.0, 0.1276], ["N", 0.6667, 0.1667, 0.1276], ["N", 0.8333, 0.5, 0.1276], ["N", 0.0, 0.8333, 0.1276], ["N", 1.0, 0.3333, 0.1276], ["Ga", 0.1667, 0.6667, 0.1704], ["Ga", 0.3333, 1.0, 0.1704], ["Ga", 0.1667, 0.1667, 0.1704], ["Ga", 0.3333, 0.5, 0.1704], ["Ga", 0.5, 0.8333, 0.1704], ["Ga", 0.5, 0.3333, 0.1704], ["Ga", 0.6667, 0.6667, 0.1704], ["Ga", 0.8333, 1.0, 0.1704], ["Ga", 0.6667, 0.1667, 0.1704], ["Ga", 0.8333, 0.5, 0.1704], ["Ga", 0.0, 0.8333, 0.1704], ["Ga", 1.0, 0.3333, 0.1704], ["N", 0.0, 0.5, 0.1844], ["N", 0.1667, 0.8333, 0.1844], ["N", 0.0, 0.0, 0.1844], ["N", 0.1667, 0.3333, 0.1844], ["N", 0.3333, 0.6667, 0.1844], ["N", 0.3333, 0.1667, 0.1844], ["N", 0.5, 0.5, 0.1844], ["N", 0.6667, 0.8333, 0.1844], ["N", 0.5, 0.0, 0.1844], ["N", 0.6667, 0.3333, 0.1844], ["N", 0.8333, 0.6667, 0.1844], ["N", 0.8333, 0.1667, 0.1844], ["Ga", 0.0, 0.5, 0.2272], ["Ga", 0.1667, 0.8333, 0.2272], ["Ga", 0.0, 0.0, 0.2272], ["Ga", 0.1667, 0.3333, 0.2272], ["Ga", 0.3333, 0.6667, 0.2272], ["Ga", 0.3333, 0.1667, 0.2272], ["Ga", 0.5, 0.5, 0.2272], ["Ga", 0.6667, 0.8333, 0.2272], ["Ga", 0.5, 0.0, 0.2272], ["Ga", 0.6667, 0.3333, 0.2272], ["Ga", 0.8333, 0.6667, 0.2272], ["Ga", 0.8333, 0.1667, 0.2272], ["N", 0.1667, 0.6667, 0.2412], ["N", 0.3333, 1.0, 0.2412], ["N", 0.1667, 0.1667, 0.2412], ["N", 0.3333, 0.5, 0.2412], ["N", 0.5, 0.8333, 0.2412], ["N", 0.5, 0.3333, 0.2412], ["N", 0.6667, 0.6667, 0.2412], ["N", 0.8333, 1.0, 0.2412], ["N", 0.6667, 0.1667, 0.2412], ["N", 0.8333, 0.5, 0.2412], ["N", 0.0, 0.8333, 0.2412], ["N", 1.0, 0.3333, 0.2412], ["H", 0.3333, 1.0, 0.2635], ["H", 0.1667, 0.1667, 0.2635], ["H", 0.3333, 0.5, 0.2635], ["H", 0.5, 0.8333, 0.2635], ["H", 0.6667, 0.6667, 0.2635], ["H", 0.6667, 0.1667, 0.2635], ["H", 0.8333, 0.5, 0.2635], ["H", 0.0, 0.8333, 0.2635], ["H", 1.0, 0.3333, 0.2635], ["O", 0.4864, 0.4996, 0.8546], ["O", 0.3954, 0.1903, 0.8392], ["Sm", 0.9176, 0.7423, 0.8154], ["Sm", 0.341, 0.8457, 0.6793], ["O", 0.7361, 0.2131, 0.703], ["Sm", 0.5637, 0.5645, 0.8063], ["O", 0.1833, 0.3837, 0.9598], ["Sm", 0.5332, 0.1222, 0.8721], ["O", 0.6682, 0.4646, 0.7071], ["O", 0.2293, 0.8322, 0.9004], ["O", 0.5604, 0.4159, 0.7722], ["Sm", 0.7784, 0.5894, 0.7456], ["O", 0.7509, 0.7313, 0.7811], ["O", 0.0221, 0.4833, 0.6562], ["O", 0.2974, 0.6603, 0.8373], ["O", 0.3817, 0.6513, 0.91], ["O", 0.6918, 0.8385, 0.6557], ["O", 0.1487, 0.8444, 0.8245], ["O", 0.0941, 0.0628, 0.8957], ["Sm", 0.3542, 0.8585, 0.8084], ["O", 0.3824, 0.5378, 0.779], ["O", 0.6256, 0.0806, 0.911], ["O", 0.0024, 0.518, 0.9607], ["O", 0.4719, 0.5848, 0.7157], ["O", 0.181, 0.8369, 0.9596], ["Sm", 0.5254, 0.2115, 0.6844], ["O", 0.8177, 0.7747, 0.7165], ["Sm", 0.861, 0.401, 0.8023], ["Sm", 0.8873, 0.3284, 0.8724], ["Sm", 0.5275, 0.8656, 0.9309], ["O", 0.1914, 0.284, 0.8306], ["O", 0.0394, 0.4168, 0.7709], ["O", 0.495, 0.5259, 0.9588], ["Sm", 0.4187, 0.713, 0.7452], ["O", 0.8237, 0.6377, 0.6564], ["O", 0.7206, 0.3535, 0.8914], ["O", 0.1641, 0.8233, 0.6548], ["Sm", 0.6358, 0.6329, 0.6815], ["Sm", 0.5477, 0.2482, 0.8023], ["O", 0.7085, 0.2442, 0.8372], ["O", 0.2352, 0.7022, 0.7715], ["Sm", 0.2823, 0.0429, 0.7412], ["Sm", 0.308, 0.2879, 0.8708], ["O", 0.845, 0.0283, 0.7591], ["Sm", 0.1744, 0.1656, 0.6825], ["Al", 0.6728, 0.1583, 0.9459], ["O", 0.3537, 0.6947, 0.6518], ["O", 0.0144, 0.5317, 0.8996], ["Sm", 0.8383, 0.4938, 0.9315], ["Sm", 0.6957, 0.5179, 0.8676], ["Sm", 0.179, 0.6687, 0.9345], ["Sm", 0.4819, 0.3336, 0.9339], ["Sm", 0.1902, 0.0949, 0.8119], ["Sm", 0.1174, 0.6974, 0.8637], ["Sm", 0.7431, 0.914, 0.799], ["Sm", 0.7441, 0.0428, 0.6757], ["Sm", 0.1996, 0.4723, 0.8107], ["O", 0.4405, 0.0107, 0.7179], ["Sm", 0.8955, 0.9674, 0.8729], ["O", 0.1591, 0.3146, 0.6533], ["Sm", 0.4908, 0.724, 0.8647], ["O", 0.9441, 0.6082, 0.7804], ["O", 0.8383, 0.1844, 0.9575], ["O", 0.1936, 0.1786, 0.7672], ["O", 0.6864, 0.3284, 0.6524], ["O", 0.3975, 0.1763, 0.8999], ["O", 0.5364, 0.0173, 0.6561], ["O", 0.6915, 0.8332, 0.8986], ["O", 0.0217, 0.0218, 0.9563], ["O", 0.3318, 0.1643, 0.9601], ["O", 0.9268, 0.1694, 0.8887], ["Al", 0.0674, 0.5902, 0.7563], ["O", 0.9077, 0.7021, 0.863], ["O", 0.2748, 0.6762, 0.7103], ["O", 0.3446, 0.1589, 0.6555], ["O", 0.9342, 0.0844, 0.7054], ["O", 0.3482, 0.6715, 0.9615], ["O", 0.704, 0.239, 0.7744], ["O", 0.6589, 0.8473, 0.962], ["O", 0.5443, 0.8911, 0.7783], ["O", 0.3735, 0.2245, 0.7145], ["O", 0.525, 0.0166, 0.9626], ["Sm", 0.3966, 0.3948, 0.741], ["O", 0.9533, 0.9666, 0.8238], ["Sm", 0.8523, 0.4469, 0.6845], ["Sm", 0.6369, 0.0755, 0.7426], ["O", 0.3665, 0.0532, 0.7866], ["O", 0.7253, 0.5009, 0.8201], ["O", 0.0129, 0.9963, 0.6537], ["O", 0.8455, 0.6634, 0.9598], ["Sm", 0.9937, 0.8241, 0.6786], ["Al", 0.3421, 0.5156, 0.9399], ["Al", 0.8193, 0.9309, 0.7259], ["O", 0.4627, 0.4978, 0.6548], ["O", 0.667, 0.3135, 0.9574], ["O", 0.4898, 0.9253, 0.8503], ["O", 0.1222, 0.9671, 0.7108], ["O", 0.9651, 0.5773, 0.725], ["Sm", 0.0435, 0.1982, 0.9314], ["O", 0.0165, 0.4651, 0.8366], ["Sm", 0.2089, 0.9987, 0.9269], ["O", 0.3082, 0.3716, 0.9146], ["Sm", 0.2706, 0.5105, 0.6793], ["Sm", 0.0378, 0.2282, 0.7462], ["Sm", 0.7113, 0.7174, 0.9373], ["O", 0.6629, 0.5324, 0.914], ["O", 0.1981, 0.3427, 0.7153], ["O", 0.6623, 0.7648, 0.8346], ["O", 0.6523, 0.9098, 0.7152]]}, "structure_after_r2scan": {"lattice_angstrom": [[9.567, 5.524, 0.0], [-9.567, 5.524, 0.0], [0.0, 0.0, 45.728]], "sites_fractional": [["Ga", 0.0049, 0.4991, 0.6143], ["Ga", 0.1573, 0.8265, 0.6117], ["Ga", 0.9954, 0.9962, 0.6142], ["Ga", 0.16, 0.3236, 0.6133], ["Ga", 0.3319, 0.6693, 0.6124], ["Ga", 0.3315, 0.1593, 0.6138], ["Ga", 0.4823, 0.4881, 0.614], ["Ga", 0.6603, 0.8247, 0.6143], ["Ga", 0.4986, 0.9962, 0.6156], ["Ga", 0.665, 0.333, 0.6117], ["Ga", 0.8265, 0.6554, 0.6144], ["Ga", 0.8301, 0.1663, 0.604], ["N", 0.1639, 0.6639, 0.5982], ["N", 0.3311, 0.993, 0.5996], ["N", 0.1638, 0.1589, 0.5994], ["N", 0.3222, 0.4959, 0.5989], ["N", 0.5016, 0.8338, 0.5992], ["N", 0.4951, 0.329, 0.5993], ["N", 0.6584, 0.6565, 0.6006], ["N", 0.8284, 0.9961, 0.5998], ["N", 0.6609, 0.1625, 0.5985], ["N", 0.8364, 0.4969, 0.5992], ["N", 0.9887, 0.8279, 0.5994], ["N", 0.9984, 0.3308, 0.5981], ["Ga", 0.1665, 0.6663, 0.5565], ["Ga", 0.3334, 0.9992, 0.5573], ["Ga", 0.1668, 0.1657, 0.5571], ["Ga", 0.3322, 0.5, 0.5568], ["Ga", 0.5003, 0.8339, 0.5571], ["Ga", 0.4986, 0.3331, 0.5569], ["Ga", 0.6655, 0.6646, 0.5577], ["Ga", 0.8328, 0.997, 0.5562], ["Ga", 0.6631, 0.1657, 0.5557], ["Ga", 0.8348, 0.5006, 0.557], ["Ga", 0.9981, 0.8323, 0.557], ["Ga", 0.0026, 0.336, 0.5557], ["N", 0.0, 0.5, 0.5428], ["N", 0.1667, 0.8333, 0.5428], ["N", 0.0, 0.0, 0.5428], ["N", 0.1667, 0.3333, 0.5428], ["N", 0.3333, 0.6667, 0.5428], ["N", 0.3333, 0.1667, 0.5428], ["N", 0.5, 0.5, 0.5428], ["N", 0.6667, 0.8333, 0.5428], ["N", 0.5, 0.0, 0.5428], ["N", 0.6667, 0.3333, 0.5428], ["N", 0.8333, 0.6667, 0.5428], ["N", 0.8333, 0.1667, 0.5428], ["Ga", 0.0, 0.5, 0.5], ["Ga", 0.1667, 0.8333, 0.5], ["Ga", 0.0, 0.0, 0.5], ["Ga", 0.1667, 0.3333, 0.5], ["Ga", 0.3333, 0.6667, 0.5], ["Ga", 0.3333, 0.1667, 0.5], ["Ga", 0.5, 0.5, 0.5], ["Ga", 0.6667, 0.8333, 0.5], ["Ga", 0.5, 0.0, 0.5], ["Ga", 0.6667, 0.3333, 0.5], ["Ga", 0.8333, 0.6667, 0.5], ["Ga", 0.8333, 0.1667, 0.5], ["N", 0.1667, 0.6667, 0.486], ["N", 0.3333, 1.0, 0.486], ["N", 0.1667, 0.1667, 0.486], ["N", 0.3333, 0.5, 0.486], ["N", 0.5, 0.8333, 0.486], ["N", 0.5, 0.3333, 0.486], ["N", 0.6667, 0.6667, 0.486], ["N", 0.8333, 1.0, 0.486], ["N", 0.6667, 0.1667, 0.486], ["N", 0.8333, 0.5, 0.486], ["N", 0.0, 0.8333, 0.486], ["N", 1.0, 0.3333, 0.486], ["Ga", 0.1667, 0.6667, 0.4432], ["Ga", 0.3333, 1.0, 0.4432], ["Ga", 0.1667, 0.1667, 0.4432], ["Ga", 0.3333, 0.5, 0.4432], ["Ga", 0.5, 0.8333, 0.4432], ["Ga", 0.5, 0.3333, 0.4432], ["Ga", 0.6667, 0.6667, 0.4432], ["Ga", 0.8333, 1.0, 0.4432], ["Ga", 0.6667, 0.1667, 0.4432], ["Ga", 0.8333, 0.5, 0.4432], ["Ga", 0.0, 0.8333, 0.4432], ["Ga", 1.0, 0.3333, 0.4432], ["N", 0.0, 0.5, 0.4292], ["N", 0.1667, 0.8333, 0.4292], ["N", 0.0, 0.0, 0.4292], ["N", 0.1667, 0.3333, 0.4292], ["N", 0.3333, 0.6667, 0.4292], ["N", 0.3333, 0.1667, 0.4292], ["N", 0.5, 0.5, 0.4292], ["N", 0.6667, 0.8333, 0.4292], ["N", 0.5, 0.0, 0.4292], ["N", 0.6667, 0.3333, 0.4292], ["N", 0.8333, 0.6667, 0.4292], ["N", 0.8333, 0.1667, 0.4292], ["Ga", 0.0, 0.5, 0.3864], ["Ga", 0.1667, 0.8333, 0.3864], ["Ga", 0.0, 0.0, 0.3864], ["Ga", 0.1667, 0.3333, 0.3864], ["Ga", 0.3333, 0.6667, 0.3864], ["Ga", 0.3333, 0.1667, 0.3864], ["Ga", 0.5, 0.5, 0.3864], ["Ga", 0.6667, 0.8333, 0.3864], ["Ga", 0.5, 0.0, 0.3864], ["Ga", 0.6667, 0.3333, 0.3864], ["Ga", 0.8333, 0.6667, 0.3864], ["Ga", 0.8333, 0.1667, 0.3864], ["N", 0.1667, 0.6667, 0.3724], ["N", 0.3333, 1.0, 0.3724], ["N", 0.1667, 0.1667, 0.3724], ["N", 0.3333, 0.5, 0.3724], ["N", 0.5, 0.8333, 0.3724], ["N", 0.5, 0.3333, 0.3724], ["N", 0.6667, 0.6667, 0.3724], ["N", 0.8333, 1.0, 0.3724], ["N", 0.6667, 0.1667, 0.3724], ["N", 0.8333, 0.5, 0.3724], ["N", 0.0, 0.8333, 0.3724], ["N", 1.0, 0.3333, 0.3724], ["H", 0.3333, 1.0, 0.3501], ["H", 0.1667, 0.1667, 0.3501], ["H", 0.3333, 0.5, 0.3501], ["H", 0.5, 0.8333, 0.3501], ["H", 0.6667, 0.6667, 0.3501], ["H", 0.6667, 0.1667, 0.3501], ["H", 0.8333, 0.5, 0.3501], ["H", 0.0, 0.8333, 0.3501], ["H", 1.0, 0.3333, 0.3501], ["Ga", 0.0042, 0.5023, 0.9995], ["Ga", 0.1691, 0.8353, 0.9994], ["Ga", 0.0046, 0.0039, 0.9994], ["Ga", 0.1726, 0.344, 0.0004], ["Ga", 0.3376, 0.6695, 0.0022], ["Ga", 0.3348, 0.1688, 0.0001], ["Ga", 0.5019, 0.5066, 0.0009], ["Ga", 0.671, 0.8362, 0.002], ["Ga", 0.5012, 0.0011, 0.0027], ["Ga", 0.6697, 0.3335, 0.0013], ["Ga", 0.8395, 0.6686, 0.0015], ["Ga", 0.8387, 0.1694, 0.9999], ["N", 0.1693, 0.6694, 0.0143], ["N", 0.3345, 0.0024, 0.0145], ["N", 0.1696, 0.1731, 0.0135], ["N", 0.3371, 0.5041, 0.0159], ["N", 0.5042, 0.8358, 0.0153], ["N", 0.5042, 0.3376, 0.0133], ["N", 0.6713, 0.6687, 0.0146], ["N", 0.8384, 0.0041, 0.0142], ["N", 0.6716, 0.1694, 0.0146], ["N", 0.8357, 0.4993, 0.0143], ["N", 0.0049, 0.8381, 0.0142], ["N", 0.0021, 0.3357, 0.0141], ["Ga", 0.1666, 0.6671, 0.0567], ["Ga", 0.3327, 1.0, 0.0568], ["Ga", 0.1667, 0.1676, 0.0563], ["Ga", 0.3335, 0.5001, 0.0576], ["Ga", 0.5004, 0.8334, 0.0575], ["Ga", 0.5005, 0.3339, 0.0565], ["Ga", 0.6671, 0.6666, 0.057], ["Ga", 0.8345, 0.0011, 0.0567], ["Ga", 0.668, 0.1673, 0.0571], ["Ga", 0.8339, 0.4997, 0.0569], ["Ga", 0.0012, 0.8345, 0.0567], ["Ga", 0.0002, 0.3337, 0.0566], ["N", 0.0, 0.5, 0.0708], ["N", 0.1667, 0.8333, 0.0708], ["N", 0.0, 0.0, 0.0708], ["N", 0.1667, 0.3333, 0.0708], ["N", 0.3333, 0.6667, 0.0708], ["N", 0.3333, 0.1667, 0.0708], ["N", 0.5, 0.5, 0.0708], ["N", 0.6667, 0.8333, 0.0708], ["N", 0.5, 0.0, 0.0708], ["N", 0.6667, 0.3333, 0.0708], ["N", 0.8333, 0.6667, 0.0708], ["N", 0.8333, 0.1667, 0.0708], ["Ga", 0.0, 0.5, 0.1136], ["Ga", 0.1667, 0.8333, 0.1136], ["Ga", 0.0, 0.0, 0.1136], ["Ga", 0.1667, 0.3333, 0.1136], ["Ga", 0.3333, 0.6667, 0.1136], ["Ga", 0.3333, 0.1667, 0.1136], ["Ga", 0.5, 0.5, 0.1136], ["Ga", 0.6667, 0.8333, 0.1136], ["Ga", 0.5, 0.0, 0.1136], ["Ga", 0.6667, 0.3333, 0.1136], ["Ga", 0.8333, 0.6667, 0.1136], ["Ga", 0.8333, 0.1667, 0.1136], ["N", 0.1667, 0.6667, 0.1276], ["N", 0.3333, 1.0, 0.1276], ["N", 0.1667, 0.1667, 0.1276], ["N", 0.3333, 0.5, 0.1276], ["N", 0.5, 0.8333, 0.1276], ["N", 0.5, 0.3333, 0.1276], ["N", 0.6667, 0.6667, 0.1276], ["N", 0.8333, 1.0, 0.1276], ["N", 0.6667, 0.1667, 0.1276], ["N", 0.8333, 0.5, 0.1276], ["N", 0.0, 0.8333, 0.1276], ["N", 1.0, 0.3333, 0.1276], ["Ga", 0.1667, 0.6667, 0.1704], ["Ga", 0.3333, 1.0, 0.1704], ["Ga", 0.1667, 0.1667, 0.1704], ["Ga", 0.3333, 0.5, 0.1704], ["Ga", 0.5, 0.8333, 0.1704], ["Ga", 0.5, 0.3333, 0.1704], ["Ga", 0.6667, 0.6667, 0.1704], ["Ga", 0.8333, 1.0, 0.1704], ["Ga", 0.6667, 0.1667, 0.1704], ["Ga", 0.8333, 0.5, 0.1704], ["Ga", 0.0, 0.8333, 0.1704], ["Ga", 1.0, 0.3333, 0.1704], ["N", 0.0, 0.5, 0.1844], ["N", 0.1667, 0.8333, 0.1844], ["N", 0.0, 0.0, 0.1844], ["N", 0.1667, 0.3333, 0.1844], ["N", 0.3333, 0.6667, 0.1844], ["N", 0.3333, 0.1667, 0.1844], ["N", 0.5, 0.5, 0.1844], ["N", 0.6667, 0.8333, 0.1844], ["N", 0.5, 0.0, 0.1844], ["N", 0.6667, 0.3333, 0.1844], ["N", 0.8333, 0.6667, 0.1844], ["N", 0.8333, 0.1667, 0.1844], ["Ga", 0.0, 0.5, 0.2272], ["Ga", 0.1667, 0.8333, 0.2272], ["Ga", 0.0, 0.0, 0.2272], ["Ga", 0.1667, 0.3333, 0.2272], ["Ga", 0.3333, 0.6667, 0.2272], ["Ga", 0.3333, 0.1667, 0.2272], ["Ga", 0.5, 0.5, 0.2272], ["Ga", 0.6667, 0.8333, 0.2272], ["Ga", 0.5, 0.0, 0.2272], ["Ga", 0.6667, 0.3333, 0.2272], ["Ga", 0.8333, 0.6667, 0.2272], ["Ga", 0.8333, 0.1667, 0.2272], ["N", 0.1667, 0.6667, 0.2412], ["N", 0.3333, 1.0, 0.2412], ["N", 0.1667, 0.1667, 0.2412], ["N", 0.3333, 0.5, 0.2412], ["N", 0.5, 0.8333, 0.2412], ["N", 0.5, 0.3333, 0.2412], ["N", 0.6667, 0.6667, 0.2412], ["N", 0.8333, 1.0, 0.2412], ["N", 0.6667, 0.1667, 0.2412], ["N", 0.8333, 0.5, 0.2412], ["N", 0.0, 0.8333, 0.2412], ["N", 1.0, 0.3333, 0.2412], ["H", 0.3333, 1.0, 0.2635], ["H", 0.1667, 0.1667, 0.2635], ["H", 0.3333, 0.5, 0.2635], ["H", 0.5, 0.8333, 0.2635], ["H", 0.6667, 0.6667, 0.2635], ["H", 0.6667, 0.1667, 0.2635], ["H", 0.8333, 0.5, 0.2635], ["H", 0.0, 0.8333, 0.2635], ["H", 1.0, 0.3333, 0.2635], ["O", 0.4949, 0.5432, 0.8504], ["O", 0.4205, 0.231, 0.8398], ["Sm", 0.926, 0.7881, 0.809], ["Sm", 0.3027, 0.8464, 0.6784], ["O", 0.7644, 0.2105, 0.6998], ["Sm", 0.58, 0.6234, 0.8004], ["O", 0.1805, 0.385, 0.9608], ["Sm", 0.5378, 0.1402, 0.8718], ["O", 0.6307, 0.4432, 0.707], ["O", 0.2627, 0.8523, 0.8979], ["O", 0.5541, 0.4467, 0.7724], ["Sm", 0.7681, 0.5798, 0.7437], ["O", 0.7664, 0.7854, 0.7714], ["O", 0.0275, 0.4839, 0.6537], ["O", 0.3059, 0.6966, 0.8363], ["O", 0.3771, 0.6455, 0.9096], ["O", 0.6739, 0.8235, 0.6542], ["O", 0.1594, 0.888, 0.822], ["O", 0.0529, 0.0199, 0.9024], ["Sm", 0.3633, 0.8875, 0.8055], ["O", 0.3895, 0.5821, 0.7757], ["O", 0.631, 0.0949, 0.9113], ["O", 0.0059, 0.5122, 0.9597], ["O", 0.4427, 0.5868, 0.7111], ["O", 0.1812, 0.836, 0.9594], ["Sm", 0.5152, 0.1976, 0.6831], ["O", 0.7881, 0.7559, 0.7154], ["Sm", 0.8945, 0.4511, 0.7953], ["Sm", 0.8966, 0.3478, 0.8681], ["Sm", 0.539, 0.8577, 0.9318], ["O", 0.1989, 0.3142, 0.8297], ["O", 0.0705, 0.4659, 0.7663], ["O", 0.4789, 0.5082, 0.961], ["Sm", 0.4278, 0.7486, 0.7397], ["O", 0.8102, 0.6228, 0.6548], ["O", 0.7109, 0.369, 0.8846], ["O", 0.1261, 0.8069, 0.6506], ["Sm", 0.6109, 0.6165, 0.6788], ["Sm", 0.5743, 0.2929, 0.8014], ["O", 0.7438, 0.2511, 0.8284], ["O", 0.248, 0.7817, 0.763], ["Sm", 0.2741, 0.0143, 0.743], ["Sm", 0.3283, 0.3336, 0.8687], ["O", 0.8257, 0.0606, 0.7636], ["Sm", 0.1693, 0.154, 0.6823], ["Al", 0.6712, 0.1561, 0.9472], ["O", 0.3393, 0.6968, 0.6518], ["O", 0.0098, 0.5561, 0.8969], ["Sm", 0.8364, 0.4976, 0.9314], ["Sm", 0.7106, 0.5674, 0.8659], ["Sm", 0.1858, 0.6705, 0.9323], ["Sm", 0.4944, 0.3499, 0.9332], ["Sm", 0.2091, 0.1239, 0.8112], ["Sm", 0.1218, 0.7268, 0.8608], ["Sm", 0.7297, 0.9987, 0.8091], ["Sm", 0.7795, 0.0228, 0.6792], ["Sm", 0.214, 0.502, 0.8087], ["O", 0.4464, 0.0001, 0.7191], ["Sm", 0.898, 0.9766, 0.8683], ["O", 0.1309, 0.293, 0.6523], ["Sm", 0.5001, 0.7497, 0.8644], ["O", 0.9722, 0.6594, 0.7737], ["O", 0.8336, 0.1751, 0.9584], ["O", 0.1972, 0.1879, 0.7658], ["O", 0.6741, 0.3269, 0.6507], ["O", 0.3911, 0.1871, 0.8982], ["O", 0.513, 0.0097, 0.6558], ["O", 0.6968, 0.8536, 0.8976], ["O", 0.007, 0.0087, 0.9589], ["O", 0.3403, 0.1733, 0.9603], ["O", 0.9537, 0.1969, 0.886], ["Al", 0.0985, 0.6367, 0.7442], ["O", 0.9209, 0.7578, 0.8604], ["O", 0.2223, 0.6571, 0.7133], ["O", 0.333, 0.1457, 0.6536], ["O", 0.9438, 0.0379, 0.7152], ["O", 0.354, 0.6704, 0.962], ["O", 0.7235, 0.3125, 0.7646], ["O", 0.6797, 0.8367, 0.9618], ["O", 0.5488, 0.9148, 0.7787], ["O", 0.3556, 0.203, 0.7145], ["O", 0.5263, 0.0113, 0.9631], ["Sm", 0.3942, 0.3948, 0.7368], ["O", 0.9691, 0.0134, 0.8204], ["Sm", 0.8507, 0.4419, 0.6815], ["Sm", 0.6558, 0.105, 0.7424], ["O", 0.3952, 0.0931, 0.7866], ["O", 0.7485, 0.546, 0.8158], ["O", 0.9744, 0.9933, 0.6547], ["O", 0.8516, 0.6633, 0.9619], ["Sm", 0.963, 0.8123, 0.6808], ["Al", 0.3416, 0.5138, 0.9416], ["Al", 0.7983, 0.9004, 0.7385], ["O", 0.4318, 0.4711, 0.6527], ["O", 0.6676, 0.3107, 0.9582], ["O", 0.542, 0.9631, 0.8432], ["O", 0.1594, 0.9257, 0.7034], ["O", 0.9564, 0.5992, 0.7185], ["Sm", 0.0394, 0.1992, 0.9318], ["O", 0.0311, 0.5059, 0.8349], ["Sm", 0.2228, 0.0066, 0.9266], ["O", 0.3033, 0.3727, 0.9156], ["Sm", 0.2378, 0.4993, 0.6772], ["Sm", 0.0351, 0.2327, 0.748], ["Sm", 0.8229, 0.8092, 0.9341], ["O", 0.6936, 0.5788, 0.9139], ["O", 0.1827, 0.3294, 0.7126], ["O", 0.6945, 0.8079, 0.834], ["O", 0.6559, 0.9064, 0.7198]]}, "definitions": "The barrier for holes is the channel's valence edge less the insulator's, and that for electrons is the insulator's conduction edge less the channel's. By our own rule, the glass's valence edge passes over one filled level for every 20 anions, which in oxides usually puts it 0.2 to 0.7 eV under the highest, and with nitrogen can put it further. Its conduction edge passes over up to as many empty levels that are spread over fewer than ten atoms.", "run_times": ["r²SCAN and HSE06 on the channel's crystal in our DFT code (4 atoms): 11 s on 16 vCPUs (Intel Xeon).", "melt, quench and vibrations of the glass with PET-MAD, 6 runs (100 atoms): 1,375 to 1,920 s each on 4 vCPUs (AMD EPYC).", "r²SCAN relaxation of the glass in our DFT code, 6 runs (100 atoms): 152 to 867 s each on 16 vCPUs (AMD EPYC).", "levels of the glass in our DFT code, once with HSE06 and twice with dielectric-dependent PBE0, 6 runs (100 atoms): 236 to 836 s each on 16 vCPUs (AMD EPYC, Intel Xeon).", "melt and quench of the insulator on the channel with PET-MAD, 10 runs (277 atoms): 708 to 2,020 s each on 16 vCPUs (AMD EPYC, Intel Xeon).", "r²SCAN relaxation of the stack in our DFT code, 10 runs (367 atoms): 465 to 1,003 s each on 16 vCPUs (AMD EPYC, Intel Xeon)."]}